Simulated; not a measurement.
{"formula": "Hf2ZrSe6", "space_group": "C2/m", "property": "band gap under pressure", "method": {"name": "r²SCAN+rVV10, from cells of slightly less and more volume with the shape and atoms relaxed, at 0 K", "program": "dft", "known_error": "In our tests of r²SCAN on nine mostly stiff crystals without moments, the gap's dE/d ln V was on average 1.0 eV from the measured one and its dE/dP 7 meV per GPa, though a soft crystal's error per GPa can be many times that."}, "notes": ["Its molecules, chains or layers are only weakly bound to one another, so the modulus, and any slope per GPa, is rough.", "The slopes leave out spin–orbit coupling, which can change them.", "The remaining notes are on the crystal's structure and ground state.", "With spin–orbit coupling a gap in r²SCAN+rVV10 is usually too narrow, so it needn't be nearer the real one than the gap without."], "caution": "The crystal's structure or ground state is in some doubt; see the notes after the results.", "values": {"gap_slope_with_pressure_meV_per_GPa": -122, "gap_slope_with_log_volume_eV": 3.29, "least_direct_gap_slope_with_log_volume_eV": 2.67, "hydrostatic_bulk_modulus_GPa": 27.0}, "structure": {"cell": {"a": 16.725, "b": 3.766, "c": 7.701, "beta": 105.07}, "sites": [["Hf", "4i", 0.333, 0, 0.6664], ["Zr", "2a", 0, 0, 0], ["Se", "4i", 0.1667, 0, 0.0876], ["Se", "4i", 0.1678, 0, 0.5801], ["Se", "4i", 0.4981, 0, 0.7498]], "relaxed_in": "r²SCAN+rVV10", "starting_structure": "a calculated one from the Alexandria database"}, "ground_state": {"method": "r²SCAN+rVV10", "program": "dft", "energy_above_hull_meV_per_atom": 9, "band_gap_eV": 0.61, "band_gap_with_spin_orbit_eV": 0.44, "magnetic_order": "none"}, "notes_on_the_results": {"notes": ["With 2% less and more volume (steps of 0.02 in ln V), and the shape and atoms relaxed, the pressure changes by +0.60 and −0.48 GPa, which is a bulk modulus of 27.0 GPa. Each 1% of volume changes a by 0.46%, b by 0.14% and c by 0.55%, and the angles too.", "The r²SCAN+rVV10 gap changes by −67 meV when squeezed and by +64 meV when stretched, so dE/d ln V is 3.29 eV and dE/dP is −121.9 meV per GPa.", "The least direct gap changes by −54 meV when squeezed and by +53 meV when stretched, so its dE/d ln V is 2.67 eV and its dE/dP is −98.9 meV per GPa.", "The remaining notes are on the crystal's structure and ground state.", "At its size, the gap in r²SCAN+rVV10 is typically 20 to 40% too narrow, by our tests, and can be under half the real one."]}, "run_times": {"this_property": ["r²SCAN+rVV10 relaxation in a fixed cell, 9 runs (9 atoms, 160 k-points): from 9 s (1 step) to 23 s (4 steps) on 16 vCPUs, summing to 2.1 min.", "r²SCAN+rVV10 single point with band energies, 3 runs (9 atoms, 96 k-points): from 8 s (bands at 47 k-points) to 9 s (bands at 49 k-points) on 16 vCPUs (AMD EPYC), summing to 26 s.", "Together these used 41 vCPU-minutes."]}}